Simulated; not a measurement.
{"series": "Dopants on 3.7% of the Si sites of SiGe (8.7×10²⁰ cm⁻³)", "what_changes": "the dopant", "about": "These values are gathered from the members' own records, and the series may have further members that aren't given here. A pair of members is compared in the methods that have both. The methods disagree on it if two put it in opposite orders, each by more than any stated margin, and it's otherwise too close to tell if one is within that margin. Signs are counted likewise. A percentage is null where the mean size is within the margin. Agreement between methods doesn't show that they're right.", "quantities": [{"quantity": "free electrons for each dopant, with holes negative", "methods_and_checks": ["Plane-wave PAW calculations in VASP 6.6.1 (our patched build) of ordered supercells with the undoped lattice, on r²SCAN's structures (with rVV10 in a layered host), with no spin–orbit coupling. Our own script unfolds their bands onto the host's."], "members": [{"member": "B", "HSE06": -1.0, "r²SCAN": -1.0, "TASK": -1.0, "LAK": -1.0}, {"member": "C", "note": "In LAK a band edge isn't well defined. In HSE06, r²SCAN and TASK other states lie between the host's edges, so the cell's own gap is narrower.", "HSE06": 0.0, "r²SCAN": 0.0, "TASK": 0.0, "LAK": 0.0}, {"member": "N", "HSE06": 0.0, "r²SCAN": 0.0, "TASK": 0.0, "LAK": 0.0}, {"member": "Al", "HSE06": -1.0, "r²SCAN": -1.0, "TASK": -1.0, "LAK": -1.0}, {"member": "P", "HSE06": 1.0, "r²SCAN": 1.0, "TASK": 1.0, "LAK": 1.0}, {"member": "Ga", "HSE06": -1.0, "r²SCAN": -1.0, "TASK": -1.0, "LAK": -1.0}, {"member": "In", "note": "In HSE06, r²SCAN, TASK and LAK its effect on the Fermi level is uncertain. In LAK it mixes so much with the band that its mass is rough.", "HSE06": -1.0, "r²SCAN": -1.0, "TASK": -1.0, "LAK": -1.0}, {"member": "Sn", "HSE06": 0.0, "r²SCAN": 0.0, "TASK": 0.0, "LAK": 0.0}, {"member": "Sb", "HSE06": 1.0, "r²SCAN": 1.0, "TASK": 1.0, "LAK": 1.0}, {"member": "Bi", "note": "In HSE06, r²SCAN, TASK and LAK its effect on the Fermi level is uncertain.", "HSE06": 1.0, "r²SCAN": 1.0, "TASK": 1.0, "LAK": 1.0}], "agreement": {"margin": 0.15, "all methods": {"on_each_member's_sign": {"agree": 7, "disagree": 0, "too_close_to_tell": 3}, "on_each_pair's_order": {"agree": 33, "disagree": 0, "too_close_to_tell": 12}}, "r²SCAN against HSE06": {"on_each_member's_sign": {"agree": 7, "disagree": 0, "too_close_to_tell": 3}, "on_each_pair's_order": {"agree": 33, "disagree": 0, "too_close_to_tell": 12}, "mean_difference": 0.0, "mean_absolute_difference_as_percent_of_the_mean_size": 0.0, "mean_absolute_difference_in_changes_between_members_as_percent_of_their_mean_size": 0.0}, "TASK against HSE06": {"on_each_member's_sign": {"agree": 7, "disagree": 0, "too_close_to_tell": 3}, "on_each_pair's_order": {"agree": 33, "disagree": 0, "too_close_to_tell": 12}, "mean_difference": 0.0, "mean_absolute_difference_as_percent_of_the_mean_size": 0.0, "mean_absolute_difference_in_changes_between_members_as_percent_of_their_mean_size": 0.0}, "LAK against HSE06": {"on_each_member's_sign": {"agree": 7, "disagree": 0, "too_close_to_tell": 3}, "on_each_pair's_order": {"agree": 33, "disagree": 0, "too_close_to_tell": 12}, "mean_difference": 0.0, "mean_absolute_difference_as_percent_of_the_mean_size": 0.0, "mean_absolute_difference_in_changes_between_members_as_percent_of_their_mean_size": 0.0}}}, {"quantity": "the change in the gap between the host's band edges, at the undoped lattice, in eV", "methods_and_checks": ["Plane-wave PAW calculations in VASP 6.6.1 (our patched build) of ordered supercells with the undoped lattice, on r²SCAN's structures (with rVV10 in a layered host), with no spin–orbit coupling. Our own script unfolds their bands onto the host's. None of these functionals has the carriers' dynamical screening, which narrows a real doped crystal's gap, and only the hybrid has part of their exchange. The gap's narrowing by carriers missed our check: for Si in β-Ga₂O₃ and Zn in GaAs, HSE06 gave only about 12% of that inferred from measurements, and the meta-GGAs about 5%. For 11 isovalent dopants in tetrahedral hosts and In₂O₃, HSE06's change of gap, with the lattice free, always had the measured sign, and a median error of 0.02 eV, or 18% (15 to 34% in the meta-GGAs). It missed our check on the differences between one host's dopants. The array's shape matters. For 147 dopants in two shapes of cell, scaled to one concentration, r²SCAN's change of gap differed by a median of 0.012 eV (28% of it), and for one in ten by over 0.04 eV, or more than its own size. The edges are the host's own, at Γ and at 0.83 of the way from Γ to X, and each is the mean of any states that the dopant splits, at one k-point of the cell. Its own states, a split-off one or another valley may lie further into the gap."], "members": [{"member": "B", "HSE06": -0.05, "r²SCAN": -0.016, "TASK": -0.022, "LAK": -0.017}, {"member": "C", "note": "In LAK a band edge isn't well defined. In HSE06, r²SCAN and TASK other states lie between the host's edges, so the cell's own gap is narrower.", "HSE06": -0.002, "r²SCAN": -0.021, "TASK": 0.022}, {"member": "N", "HSE06": 0.034, "r²SCAN": 0.034, "TASK": 0.023, "LAK": 0.028}, {"member": "Al", "HSE06": -0.105, "r²SCAN": -0.066, "TASK": -0.068, "LAK": -0.077}, {"member": "P", "HSE06": -0.015, "r²SCAN": 0.003, "TASK": -0.01, "LAK": 0.003}, {"member": "Ga", "HSE06": -0.119, "r²SCAN": -0.08, "TASK": -0.086, "LAK": -0.095}, {"member": "In", "note": "In HSE06, r²SCAN, TASK and LAK its effect on the Fermi level is uncertain. In LAK it mixes so much with the band that its mass is rough.", "HSE06": -0.238, "r²SCAN": -0.188, "TASK": -0.201, "LAK": -0.225}, {"member": "Sn", "HSE06": -0.053, "r²SCAN": -0.049, "TASK": -0.053, "LAK": -0.061}, {"member": "Sb", "HSE06": -0.042, "r²SCAN": -0.015, "TASK": -0.033, "LAK": -0.02}, {"member": "Bi", "note": "In HSE06, r²SCAN, TASK and LAK its effect on the Fermi level is uncertain.", "HSE06": -0.08, "r²SCAN": -0.05, "TASK": -0.084, "LAK": -0.072}], "agreement": {"margin": 0.01, "all methods": {"on_each_member's_sign": {"agree": 8, "disagree": 1, "too_close_to_tell": 1}, "on_each_pair's_order": {"agree": 36, "disagree": 2, "too_close_to_tell": 7}}, "r²SCAN against HSE06": {"on_each_member's_sign": {"agree": 8, "disagree": 0, "too_close_to_tell": 2}, "on_each_pair's_order": {"agree": 39, "disagree": 1, "too_close_to_tell": 5}, "mean_difference": 0.0222, "mean_absolute_difference_as_percent_of_the_mean_size": 35.2, "mean_absolute_difference_in_changes_between_members_as_percent_of_their_mean_size": 29.2}, "TASK against HSE06": {"on_each_member's_sign": {"agree": 8, "disagree": 0, "too_close_to_tell": 2}, "on_each_pair's_order": {"agree": 40, "disagree": 1, "too_close_to_tell": 4}, "mean_difference": 0.0158, "mean_absolute_difference_as_percent_of_the_mean_size": 25.5, "mean_absolute_difference_in_changes_between_members_as_percent_of_their_mean_size": 25.2}, "LAK against HSE06": {"on_each_member's_sign": {"agree": 8, "disagree": 0, "too_close_to_tell": 1}, "on_each_pair's_order": {"agree": 33, "disagree": 0, "too_close_to_tell": 3}, "mean_difference": 0.0147, "mean_absolute_difference_as_percent_of_the_mean_size": 21.7, "mean_absolute_difference_in_changes_between_members_as_percent_of_their_mean_size": 19.7}}}, {"quantity": "the change in the gap once the lattice is free, in eV", "methods_and_checks": ["Plane-wave PAW calculations in VASP 6.6.1 (our patched build) of ordered supercells with the undoped lattice, on r²SCAN's structures (with rVV10 in a layered host), with no spin–orbit coupling. Our own script unfolds their bands onto the host's. None of these functionals has the carriers' dynamical screening, which narrows a real doped crystal's gap, and only the hybrid has part of their exchange. The gap's narrowing by carriers missed our check: for Si in β-Ga₂O₃ and Zn in GaAs, HSE06 gave only about 12% of that inferred from measurements, and the meta-GGAs about 5%. For 11 isovalent dopants in tetrahedral hosts and In₂O₃, HSE06's change of gap, with the lattice free, always had the measured sign, and a median error of 0.02 eV, or 18% (15 to 34% in the meta-GGAs). It missed our check on the differences between one host's dopants. The array's shape matters. For 147 dopants in two shapes of cell, scaled to one concentration, r²SCAN's change of gap differed by a median of 0.012 eV (28% of it), and for one in ten by over 0.04 eV, or more than its own size. The edges are the host's own, at Γ and at 0.83 of the way from Γ to X, and each is the mean of any states that the dopant splits, at one k-point of the cell. Its own states, a split-off one or another valley may lie further into the gap. To that is added the undoped host's change of gap, in r²SCAN, under the strain that would free the doped cell."], "members": [{"member": "B", "HSE06": -0.072, "r²SCAN": -0.038, "TASK": -0.045, "LAK": -0.039}, {"member": "C", "note": "In LAK a band edge isn't well defined. In HSE06, r²SCAN and TASK other states lie between the host's edges, so the cell's own gap is narrower.", "HSE06": -0.029, "r²SCAN": -0.048, "TASK": -0.005}, {"member": "N", "HSE06": 0.01, "r²SCAN": 0.01, "TASK": -0.001, "LAK": 0.004}, {"member": "Al", "HSE06": -0.099, "r²SCAN": -0.06, "TASK": -0.062, "LAK": -0.071}, {"member": "P", "HSE06": -0.017, "r²SCAN": 0.001, "TASK": -0.012, "LAK": 0.0}, {"member": "Ga", "HSE06": -0.115, "r²SCAN": -0.076, "TASK": -0.082, "LAK": -0.092}, {"member": "In", "note": "In HSE06, r²SCAN, TASK and LAK its effect on the Fermi level is uncertain. In LAK it mixes so much with the band that its mass is rough.", "HSE06": -0.221, "r²SCAN": -0.172, "TASK": -0.185, "LAK": -0.208}, {"member": "Sn", "HSE06": -0.036, "r²SCAN": -0.032, "TASK": -0.036, "LAK": -0.044}, {"member": "Sb", "HSE06": -0.027, "r²SCAN": 0.0, "TASK": -0.018, "LAK": -0.005}, {"member": "Bi", "note": "In HSE06, r²SCAN, TASK and LAK its effect on the Fermi level is uncertain.", "HSE06": -0.058, "r²SCAN": -0.028, "TASK": -0.063, "LAK": -0.05}], "agreement": {"margin": 0.01, "all methods": {"on_each_member's_sign": {"agree": 6, "disagree": 0, "too_close_to_tell": 4}, "on_each_pair's_order": {"agree": 31, "disagree": 4, "too_close_to_tell": 10}}, "r²SCAN against HSE06": {"on_each_member's_sign": {"agree": 7, "disagree": 0, "too_close_to_tell": 3}, "on_each_pair's_order": {"agree": 34, "disagree": 1, "too_close_to_tell": 10}, "mean_difference": 0.0221, "mean_absolute_difference_as_percent_of_the_mean_size": 37.9, "mean_absolute_difference_in_changes_between_members_as_percent_of_their_mean_size": 33.9}, "TASK against HSE06": {"on_each_member's_sign": {"agree": 8, "disagree": 0, "too_close_to_tell": 2}, "on_each_pair's_order": {"agree": 36, "disagree": 1, "too_close_to_tell": 8}, "mean_difference": 0.0155, "mean_absolute_difference_as_percent_of_the_mean_size": 27.3, "mean_absolute_difference_in_changes_between_members_as_percent_of_their_mean_size": 29.5}, "LAK against HSE06": {"on_each_member's_sign": {"agree": 6, "disagree": 0, "too_close_to_tell": 3}, "on_each_pair's_order": {"agree": 29, "disagree": 1, "too_close_to_tell": 6}, "mean_difference": 0.0144, "mean_absolute_difference_as_percent_of_the_mean_size": 24.1, "mean_absolute_difference_in_changes_between_members_as_percent_of_their_mean_size": 21.8}}}, {"quantity": "the Fermi level's depth into the valence band, in eV", "methods_and_checks": ["Plane-wave PAW calculations in VASP 6.6.1 (our patched build) of ordered supercells with the undoped lattice, on r²SCAN's structures (with rVV10 in a layered host), with no spin–orbit coupling. Our own script unfolds their bands onto the host's. The rise of the absorption edge, or of the Fermi level over the valence edge, missed our check: for 10 donors in oxides and GaN, HSE06's was always above the measured one, by a median of 0.24 eV, or 82%, and the meta-GGAs' by 0.23 to 0.29 eV. It had the right order in 39 of the 41 pairs of one lab's samples that differ by over 0.05 eV. Between two shapes of cell, for 120 donors and acceptors in r²SCAN, the dopant's effect on the Fermi level differed by a median of 0.006 eV (2% of its depth), and for one in ten by over 0.04 eV (9%). Its effect on the mass differed by under 4% of the mass for nine in ten."], "members": [{"member": "B", "HSE06": 0.334, "r²SCAN": 0.327, "TASK": 0.365, "LAK": 0.319}, {"member": "Al", "HSE06": 0.324, "r²SCAN": 0.317, "TASK": 0.351, "LAK": 0.309}, {"member": "Ga", "HSE06": 0.334, "r²SCAN": 0.327, "TASK": 0.361, "LAK": 0.318}, {"member": "In", "note": "In HSE06, r²SCAN, TASK and LAK its effect on the Fermi level is uncertain. In LAK it mixes so much with the band that its mass is rough.", "HSE06": 0.331, "r²SCAN": 0.323, "TASK": 0.353, "LAK": 0.31}], "agreement": {"margin": 0.03, "all methods": {"on_each_member's_sign": {"agree": 4, "disagree": 0}, "on_each_pair's_order": {"agree": 0, "disagree": 0, "too_close_to_tell": 6}}, "r²SCAN against HSE06": {"on_each_member's_sign": {"agree": 4, "disagree": 0}, "on_each_pair's_order": {"agree": 0, "disagree": 0, "too_close_to_tell": 6}, "mean_difference": -0.00725, "mean_absolute_difference_as_percent_of_the_mean_size": 2.2, "mean_absolute_difference_in_changes_between_members_as_percent_of_their_mean_size": null}, "TASK against HSE06": {"on_each_member's_sign": {"agree": 4, "disagree": 0}, "on_each_pair's_order": {"agree": 0, "disagree": 0, "too_close_to_tell": 6}, "mean_difference": 0.0267, "mean_absolute_difference_as_percent_of_the_mean_size": 8.1, "mean_absolute_difference_in_changes_between_members_as_percent_of_their_mean_size": null}, "LAK against HSE06": {"on_each_member's_sign": {"agree": 4, "disagree": 0}, "on_each_pair's_order": {"agree": 0, "disagree": 0, "too_close_to_tell": 6}, "mean_difference": -0.0168, "mean_absolute_difference_as_percent_of_the_mean_size": 5.1, "mean_absolute_difference_in_changes_between_members_as_percent_of_their_mean_size": null}}}, {"quantity": "the holes' optical mass, in free electron masses", "methods_and_checks": ["Plane-wave PAW calculations in VASP 6.6.1 (our patched build) of ordered supercells with the undoped lattice, on r²SCAN's structures (with rVV10 in a layered host), with no spin–orbit coupling. Our own script unfolds their bands onto the host's. The masses missed our check against measured plasma energies: for 10 pairs of host and dopant, HSE06's median error was 32%, and the meta-GGAs' 19 to 34%. In HSE06, Mo in In₂O₃ got no mass, and counts as a miss. P in Ge was within 1%, Sn in In₂O₃ about 10% too light, C in GaAs 45% too heavy, and Nb in SrTiO₃ 65% too light. Two labs' masses for Al in ZnO themselves differ by a factor of 1.8. Between two shapes of cell, for 120 donors and acceptors in r²SCAN, the dopant's effect on the Fermi level differed by a median of 0.006 eV (2% of its depth), and for one in ten by over 0.04 eV (9%). Its effect on the mass differed by under 4% of the mass for nine in ten."], "members": [{"member": "B", "HSE06": 0.321, "r²SCAN": 0.32, "TASK": 0.297, "LAK": 0.338}, {"member": "Al", "HSE06": 0.326, "r²SCAN": 0.326, "TASK": 0.304, "LAK": 0.345}, {"member": "Ga", "HSE06": 0.32, "r²SCAN": 0.32, "TASK": 0.298, "LAK": 0.339}, {"member": "In", "note": "In HSE06, r²SCAN, TASK and LAK its effect on the Fermi level is uncertain. In LAK it mixes so much with the band that its mass is rough.", "HSE06": 0.328, "r²SCAN": 0.328, "TASK": 0.307, "LAK": 0.35}], "agreement": {"margin": 0.02, "all methods": {"on_each_member's_sign": {"agree": 4, "disagree": 0}, "on_each_pair's_order": {"agree": 0, "disagree": 0, "too_close_to_tell": 6}}, "r²SCAN against HSE06": {"on_each_member's_sign": {"agree": 4, "disagree": 0}, "on_each_pair's_order": {"agree": 0, "disagree": 0, "too_close_to_tell": 6}, "mean_difference": -0.00025, "mean_absolute_difference_as_percent_of_the_mean_size": 0.1, "mean_absolute_difference_in_changes_between_members_as_percent_of_their_mean_size": null}, "TASK against HSE06": {"on_each_member's_sign": {"agree": 4, "disagree": 0}, "on_each_pair's_order": {"agree": 0, "disagree": 0, "too_close_to_tell": 6}, "mean_difference": -0.0223, "mean_absolute_difference_as_percent_of_the_mean_size": 6.9, "mean_absolute_difference_in_changes_between_members_as_percent_of_their_mean_size": null}, "LAK against HSE06": {"on_each_member's_sign": {"agree": 4, "disagree": 0}, "on_each_pair's_order": {"agree": 0, "disagree": 0, "too_close_to_tell": 6}, "mean_difference": 0.0192, "mean_absolute_difference_as_percent_of_the_mean_size": 5.9, "mean_absolute_difference_in_changes_between_members_as_percent_of_their_mean_size": null}}}, {"quantity": "the holes' optical mass over that of the undoped host's rigid bands with as many, less one, in %", "methods_and_checks": ["Plane-wave PAW calculations in VASP 6.6.1 (our patched build) of ordered supercells with the undoped lattice, on r²SCAN's structures (with rVV10 in a layered host), with no spin–orbit coupling. Our own script unfolds their bands onto the host's. Between two shapes of cell, for 120 donors and acceptors in r²SCAN, the dopant's effect on the Fermi level differed by a median of 0.006 eV (2% of its depth), and for one in ten by over 0.04 eV (9%). Its effect on the mass differed by under 4% of the mass for nine in ten."], "members": [{"member": "B", "HSE06": -1.0, "r²SCAN": 0.0, "TASK": 0.0, "LAK": 0.0}, {"member": "Al", "HSE06": 0.0, "r²SCAN": 2.0, "TASK": 2.0, "LAK": 2.0}, {"member": "Ga", "HSE06": -1.0, "r²SCAN": 0.0, "TASK": 0.0, "LAK": 0.0}, {"member": "In", "note": "In HSE06, r²SCAN, TASK and LAK its effect on the Fermi level is uncertain. In LAK it mixes so much with the band that its mass is rough.", "HSE06": 1.0, "r²SCAN": 3.0, "TASK": 4.0, "LAK": 4.0}], "agreement": {"margin": 8.0, "all methods": {"on_each_member's_sign": {"agree": 0, "disagree": 0, "too_close_to_tell": 4}, "on_each_pair's_order": {"agree": 0, "disagree": 0, "too_close_to_tell": 6}}, "r²SCAN against HSE06": {"on_each_member's_sign": {"agree": 0, "disagree": 0, "too_close_to_tell": 4}, "on_each_pair's_order": {"agree": 0, "disagree": 0, "too_close_to_tell": 6}, "mean_difference": 1.5, "mean_absolute_difference_as_percent_of_the_mean_size": null, "mean_absolute_difference_in_changes_between_members_as_percent_of_their_mean_size": null}, "TASK against HSE06": {"on_each_member's_sign": {"agree": 0, "disagree": 0, "too_close_to_tell": 4}, "on_each_pair's_order": {"agree": 0, "disagree": 0, "too_close_to_tell": 6}, "mean_difference": 1.75, "mean_absolute_difference_as_percent_of_the_mean_size": null, "mean_absolute_difference_in_changes_between_members_as_percent_of_their_mean_size": null}, "LAK against HSE06": {"on_each_member's_sign": {"agree": 0, "disagree": 0, "too_close_to_tell": 4}, "on_each_pair's_order": {"agree": 0, "disagree": 0, "too_close_to_tell": 6}, "mean_difference": 1.75, "mean_absolute_difference_as_percent_of_the_mean_size": null, "mean_absolute_difference_in_changes_between_members_as_percent_of_their_mean_size": null}}}, {"quantity": "the lattice's mean linear strain over the dopants' density, in Å³", "methods_and_checks": ["r²SCAN in VASP 6.6.1 (our patched build): the stress of an ordered supercell, relaxed at the undoped lattice, over the host's stiffness. Against measured lattices, for 17 dopants in Si, Ge, diamond, GaAs, GaSb and two oxides, the median error in the strain over the dopants' density was 0.25 Å³, or 9%, with every sign right, which passed our check. In those oxides, Nb's in SrTiO₃ was 1% too large, and Sn's in In₂O₃ 37% too small. It has no layered host."], "members": [{"member": "B", "r²SCAN": -5.52}, {"member": "C", "note": "In LAK a band edge isn't well defined. In HSE06, r²SCAN and TASK other states lie between the host's edges, so the cell's own gap is narrower.", "r²SCAN": -6.7}, {"member": "N", "r²SCAN": -6.04}, {"member": "Al", "r²SCAN": 1.51}, {"member": "P", "r²SCAN": -0.65}, {"member": "Ga", "r²SCAN": 0.91}, {"member": "In", "note": "In HSE06, r²SCAN, TASK and LAK its effect on the Fermi level is uncertain. In LAK it mixes so much with the band that its mass is rough.", "r²SCAN": 4.09}, {"member": "Sn", "r²SCAN": 4.23}, {"member": "Sb", "r²SCAN": 3.73}, {"member": "Bi", "note": "In HSE06, r²SCAN, TASK and LAK its effect on the Fermi level is uncertain.", "r²SCAN": 5.39}]}, {"quantity": "the scattering potential for holes, in eV Å³", "methods_and_checks": ["Plane-wave PAW calculations in VASP 6.6.1 (our patched build) of ordered supercells with the undoped lattice, on r²SCAN's structures (with rVV10 in a layered host), with no spin–orbit coupling. Our own script unfolds their bands onto the host's. The array folds host states near the valence edge onto each other, and the dopant's self-consistent potential mixes them. The scattering potential is the root-mean-square matrix element between those that first become nearly level, about 0.43 eV from the edge and 0.65 Å⁻¹ apart, times the cell's volume. Where a second band is nearly level at the same wavevector, the mean includes the element with it too, which may be zero by symmetry. In the Born approximation the rate of scattering between them goes as its square. It isn't a mobility, and says nothing of scattering between other states. It's left out where the dopant mixes them strongly with further levels. It hasn't been checked against measurements."], "members": [{"member": "B", "HSE06": 16.0, "r²SCAN": 16.0, "TASK": 17.0, "LAK": 15.0}, {"member": "Al", "HSE06": 47.0, "r²SCAN": 45.0, "TASK": 43.0, "LAK": 45.0}, {"member": "Ga", "HSE06": 50.0, "r²SCAN": 48.0, "TASK": 46.0, "LAK": 49.0}], "agreement": {"margin": 10.0, "all methods": {"on_each_member's_sign": {"agree": 3, "disagree": 0}, "on_each_pair's_order": {"agree": 2, "disagree": 0, "too_close_to_tell": 1}}, "r²SCAN against HSE06": {"on_each_member's_sign": {"agree": 3, "disagree": 0}, "on_each_pair's_order": {"agree": 2, "disagree": 0, "too_close_to_tell": 1}, "mean_difference": -1.33, "mean_absolute_difference_as_percent_of_the_mean_size": 3.5, "mean_absolute_difference_in_changes_between_members_as_percent_of_their_mean_size": 5.9}, "TASK against HSE06": {"on_each_member's_sign": {"agree": 3, "disagree": 0}, "on_each_pair's_order": {"agree": 2, "disagree": 0, "too_close_to_tell": 1}, "mean_difference": -2.33, "mean_absolute_difference_as_percent_of_the_mean_size": 8.0, "mean_absolute_difference_in_changes_between_members_as_percent_of_their_mean_size": 14.7}, "LAK against HSE06": {"on_each_member's_sign": {"agree": 3, "disagree": 0}, "on_each_pair's_order": {"agree": 2, "disagree": 0, "too_close_to_tell": 1}, "mean_difference": -1.33, "mean_absolute_difference_as_percent_of_the_mean_size": 3.5, "mean_absolute_difference_in_changes_between_members_as_percent_of_their_mean_size": 2.9}}}, {"quantity": "the gap between the cell's own filled and empty bands, at the undoped lattice, in eV", "methods_and_checks": ["Plane-wave PAW calculations in VASP 6.6.1 (our patched build) of ordered supercells with the undoped lattice, on r²SCAN's structures (with rVV10 in a layered host), with no spin–orbit coupling. Our own script unfolds their bands onto the host's. It's over the k-points that were run, and counts the dopant's own bands. It's negative where they overlap, and isn't given where the carriers are clearly free or a band is partly filled."], "members": [{"member": "C", "note": "In LAK a band edge isn't well defined. In HSE06, r²SCAN and TASK other states lie between the host's edges, so the cell's own gap is narrower.", "HSE06": 0.598, "r²SCAN": 0.207, "TASK": 0.458, "LAK": 0.533}, {"member": "In", "note": "In HSE06, r²SCAN, TASK and LAK its effect on the Fermi level is uncertain. In LAK it mixes so much with the band that its mass is rough."}, {"member": "Sn", "HSE06": 1.047, "r²SCAN": 0.725, "TASK": 1.053, "LAK": 1.05}, {"member": "Bi", "note": "In HSE06, r²SCAN, TASK and LAK its effect on the Fermi level is uncertain."}], "agreement": {"margin": 0.01, "all methods": {"on_each_member's_sign": {"agree": 2, "disagree": 0}, "on_each_pair's_order": {"agree": 1, "disagree": 0}}, "r²SCAN against HSE06": {"on_each_member's_sign": {"agree": 2, "disagree": 0}, "on_each_pair's_order": {"agree": 1, "disagree": 0}, "mean_difference": -0.356, "mean_absolute_difference_as_percent_of_the_mean_size": 43.3, "mean_absolute_difference_in_changes_between_members_as_percent_of_their_mean_size": 15.4}, "TASK against HSE06": {"on_each_member's_sign": {"agree": 2, "disagree": 0}, "on_each_pair's_order": {"agree": 1, "disagree": 0}, "mean_difference": -0.067, "mean_absolute_difference_as_percent_of_the_mean_size": 8.9, "mean_absolute_difference_in_changes_between_members_as_percent_of_their_mean_size": 32.5}, "LAK against HSE06": {"on_each_member's_sign": {"agree": 2, "disagree": 0}, "on_each_pair's_order": {"agree": 1, "disagree": 0}, "mean_difference": -0.031, "mean_absolute_difference_as_percent_of_the_mean_size": 4.1, "mean_absolute_difference_in_changes_between_members_as_percent_of_their_mean_size": 15.1}}}, {"quantity": "the scattering potential for electrons, in eV Å³", "methods_and_checks": ["Plane-wave PAW calculations in VASP 6.6.1 (our patched build) of ordered supercells with the undoped lattice, on r²SCAN's structures (with rVV10 in a layered host), with no spin–orbit coupling. Our own script unfolds their bands onto the host's. The array folds host states near the conduction edge onto each other, and the dopant's self-consistent potential mixes them. The scattering potential is the root-mean-square matrix element between those that first become nearly level, about 0.12 eV from the edge and 1.07 Å⁻¹ apart, times the cell's volume. Where a second band is nearly level at the same wavevector, the mean includes the element with it too, which may be zero by symmetry. In the Born approximation the rate of scattering between them goes as its square. It isn't a mobility, and says nothing of scattering between other states. It's left out where the dopant mixes them strongly with further levels. It hasn't been checked against measurements."], "members": [{"member": "C", "note": "In LAK a band edge isn't well defined. In HSE06, r²SCAN and TASK other states lie between the host's edges, so the cell's own gap is narrower.", "HSE06": 24.0, "r²SCAN": 26.0, "TASK": 28.0}, {"member": "N", "HSE06": 25.0, "r²SCAN": 26.0, "TASK": 32.0, "LAK": 28.0}, {"member": "Sn", "HSE06": 8.0, "r²SCAN": 9.0, "TASK": 13.0, "LAK": 10.0}, {"member": "Sb", "HSE06": 32.0, "r²SCAN": 28.0, "TASK": 35.0, "LAK": 29.0}], "agreement": {"margin": 10.0, "all methods": {"on_each_member's_sign": {"agree": 3, "disagree": 0, "too_close_to_tell": 1}, "on_each_pair's_order": {"agree": 3, "disagree": 0, "too_close_to_tell": 3}}, "r²SCAN against HSE06": {"on_each_member's_sign": {"agree": 3, "disagree": 0, "too_close_to_tell": 1}, "on_each_pair's_order": {"agree": 3, "disagree": 0, "too_close_to_tell": 3}, "mean_difference": 0.0, "mean_absolute_difference_as_percent_of_the_mean_size": 9.0, "mean_absolute_difference_in_changes_between_members_as_percent_of_their_mean_size": 24.7}, "TASK against HSE06": {"on_each_member's_sign": {"agree": 3, "disagree": 0, "too_close_to_tell": 1}, "on_each_pair's_order": {"agree": 3, "disagree": 0, "too_close_to_tell": 3}, "mean_difference": 4.75, "mean_absolute_difference_as_percent_of_the_mean_size": 21.3, "mean_absolute_difference_in_changes_between_members_as_percent_of_their_mean_size": 17.8}, "LAK against HSE06": {"on_each_member's_sign": {"agree": 2, "disagree": 0, "too_close_to_tell": 1}, "on_each_pair's_order": {"agree": 2, "disagree": 0, "too_close_to_tell": 1}, "mean_difference": 0.667, "mean_absolute_difference_as_percent_of_the_mean_size": 12.3, "mean_absolute_difference_in_changes_between_members_as_percent_of_their_mean_size": 25.0}}}, {"quantity": "the electrons' optical mass, in free electron masses", "methods_and_checks": ["Plane-wave PAW calculations in VASP 6.6.1 (our patched build) of ordered supercells with the undoped lattice, on r²SCAN's structures (with rVV10 in a layered host), with no spin–orbit coupling. Our own script unfolds their bands onto the host's. The masses missed our check against measured plasma energies: for 10 pairs of host and dopant, HSE06's median error was 32%, and the meta-GGAs' 19 to 34%. In HSE06, Mo in In₂O₃ got no mass, and counts as a miss. P in Ge was within 1%, Sn in In₂O₃ about 10% too light, C in GaAs 45% too heavy, and Nb in SrTiO₃ 65% too light. Two labs' masses for Al in ZnO themselves differ by a factor of 1.8. Between two shapes of cell, for 120 donors and acceptors in r²SCAN, the dopant's effect on the Fermi level differed by a median of 0.006 eV (2% of its depth), and for one in ten by over 0.04 eV (9%). Its effect on the mass differed by under 4% of the mass for nine in ten."], "members": [{"member": "P", "HSE06": 0.375, "r²SCAN": 0.39, "TASK": 0.377, "LAK": 0.401}, {"member": "Sb", "HSE06": 0.362, "r²SCAN": 0.377, "TASK": 0.361, "LAK": 0.385}, {"member": "Bi", "note": "In HSE06, r²SCAN, TASK and LAK its effect on the Fermi level is uncertain.", "HSE06": 0.373, "r²SCAN": 0.388, "TASK": 0.38, "LAK": 0.404}], "agreement": {"margin": 0.03, "all methods": {"on_each_member's_sign": {"agree": 3, "disagree": 0}, "on_each_pair's_order": {"agree": 0, "disagree": 0, "too_close_to_tell": 3}}, "r²SCAN against HSE06": {"on_each_member's_sign": {"agree": 3, "disagree": 0}, "on_each_pair's_order": {"agree": 0, "disagree": 0, "too_close_to_tell": 3}, "mean_difference": 0.015, "mean_absolute_difference_as_percent_of_the_mean_size": 4.1, "mean_absolute_difference_in_changes_between_members_as_percent_of_their_mean_size": null}, "TASK against HSE06": {"on_each_member's_sign": {"agree": 3, "disagree": 0}, "on_each_pair's_order": {"agree": 0, "disagree": 0, "too_close_to_tell": 3}, "mean_difference": 0.00267, "mean_absolute_difference_as_percent_of_the_mean_size": 0.9, "mean_absolute_difference_in_changes_between_members_as_percent_of_their_mean_size": null}, "LAK against HSE06": {"on_each_member's_sign": {"agree": 3, "disagree": 0}, "on_each_pair's_order": {"agree": 0, "disagree": 0, "too_close_to_tell": 3}, "mean_difference": 0.0267, "mean_absolute_difference_as_percent_of_the_mean_size": 7.2, "mean_absolute_difference_in_changes_between_members_as_percent_of_their_mean_size": null}}}, {"quantity": "the electrons' optical mass over that of the undoped host's rigid bands with as many, less one, in %", "methods_and_checks": ["Plane-wave PAW calculations in VASP 6.6.1 (our patched build) of ordered supercells with the undoped lattice, on r²SCAN's structures (with rVV10 in a layered host), with no spin–orbit coupling. Our own script unfolds their bands onto the host's. Between two shapes of cell, for 120 donors and acceptors in r²SCAN, the dopant's effect on the Fermi level differed by a median of 0.006 eV (2% of its depth), and for one in ten by over 0.04 eV (9%). Its effect on the mass differed by under 4% of the mass for nine in ten."], "members": [{"member": "P", "HSE06": 3.0, "r²SCAN": 4.0, "TASK": 5.0, "LAK": 5.0}, {"member": "Sb", "HSE06": -1.0, "r²SCAN": 0.0, "TASK": 1.0, "LAK": 1.0}, {"member": "Bi", "note": "In HSE06, r²SCAN, TASK and LAK its effect on the Fermi level is uncertain.", "HSE06": 2.0, "r²SCAN": 4.0, "TASK": 6.0, "LAK": 6.0}], "agreement": {"margin": 8.0, "all methods": {"on_each_member's_sign": {"agree": 0, "disagree": 0, "too_close_to_tell": 3}, "on_each_pair's_order": {"agree": 0, "disagree": 0, "too_close_to_tell": 3}}, "r²SCAN against HSE06": {"on_each_member's_sign": {"agree": 0, "disagree": 0, "too_close_to_tell": 3}, "on_each_pair's_order": {"agree": 0, "disagree": 0, "too_close_to_tell": 3}, "mean_difference": 1.33, "mean_absolute_difference_as_percent_of_the_mean_size": null, "mean_absolute_difference_in_changes_between_members_as_percent_of_their_mean_size": null}, "TASK against HSE06": {"on_each_member's_sign": {"agree": 0, "disagree": 0, "too_close_to_tell": 3}, "on_each_pair's_order": {"agree": 0, "disagree": 0, "too_close_to_tell": 3}, "mean_difference": 2.67, "mean_absolute_difference_as_percent_of_the_mean_size": null, "mean_absolute_difference_in_changes_between_members_as_percent_of_their_mean_size": null}, "LAK against HSE06": {"on_each_member's_sign": {"agree": 0, "disagree": 0, "too_close_to_tell": 3}, "on_each_pair's_order": {"agree": 0, "disagree": 0, "too_close_to_tell": 3}, "mean_difference": 2.67, "mean_absolute_difference_as_percent_of_the_mean_size": null, "mean_absolute_difference_in_changes_between_members_as_percent_of_their_mean_size": null}}}, {"quantity": "the Fermi level's depth into the conduction band, in eV", "methods_and_checks": ["Plane-wave PAW calculations in VASP 6.6.1 (our patched build) of ordered supercells with the undoped lattice, on r²SCAN's structures (with rVV10 in a layered host), with no spin–orbit coupling. Our own script unfolds their bands onto the host's. The rise of the absorption edge, or of the Fermi level over the valence edge, missed our check: for 10 donors in oxides and GaN, HSE06's was always above the measured one, by a median of 0.24 eV, or 82%, and the meta-GGAs' by 0.23 to 0.29 eV. It had the right order in 39 of the 41 pairs of one lab's samples that differ by over 0.05 eV. Between two shapes of cell, for 120 donors and acceptors in r²SCAN, the dopant's effect on the Fermi level differed by a median of 0.006 eV (2% of its depth), and for one in ten by over 0.04 eV (9%). Its effect on the mass differed by under 4% of the mass for nine in ten."], "members": [{"member": "Sb", "HSE06": 0.269, "r²SCAN": 0.259, "TASK": 0.264, "LAK": 0.252}, {"member": "Bi", "note": "In HSE06, r²SCAN, TASK and LAK its effect on the Fermi level is uncertain.", "HSE06": 0.276, "r²SCAN": 0.265, "TASK": 0.279, "LAK": 0.26}], "agreement": {"margin": 0.03, "all methods": {"on_each_member's_sign": {"agree": 2, "disagree": 0}, "on_each_pair's_order": {"agree": 0, "disagree": 0, "too_close_to_tell": 1}}, "r²SCAN against HSE06": {"on_each_member's_sign": {"agree": 2, "disagree": 0}, "on_each_pair's_order": {"agree": 0, "disagree": 0, "too_close_to_tell": 1}, "mean_difference": -0.0105, "mean_absolute_difference_as_percent_of_the_mean_size": 3.9, "mean_absolute_difference_in_changes_between_members_as_percent_of_their_mean_size": null}, "TASK against HSE06": {"on_each_member's_sign": {"agree": 2, "disagree": 0}, "on_each_pair's_order": {"agree": 0, "disagree": 0, "too_close_to_tell": 1}, "mean_difference": -0.001, "mean_absolute_difference_as_percent_of_the_mean_size": 1.5, "mean_absolute_difference_in_changes_between_members_as_percent_of_their_mean_size": null}, "LAK against HSE06": {"on_each_member's_sign": {"agree": 2, "disagree": 0}, "on_each_pair's_order": {"agree": 0, "disagree": 0, "too_close_to_tell": 1}, "mean_difference": -0.0165, "mean_absolute_difference_as_percent_of_the_mean_size": 6.1, "mean_absolute_difference_in_changes_between_members_as_percent_of_their_mean_size": null}}}]}